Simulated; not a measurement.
{"formula": "AgCuS", "space_group": "Cmcm", "property": "Pockels effect", "method": {"name": "the symmetry of the structure as r²SCAN relaxed it, within 0.03 Å", "program": "dft", "known_error": "It is exact for that structure, but the relaxation can lose a weak distortion, and can't find one that the starting structure's symmetry forbids."}, "notes": ["The remaining notes are on the crystal's structure and ground state.", "r²SCAN puts Cu's and Ag's filled d levels too high, so such a compound's gap is typically 0.6 to 1.1 eV too narrow, and can close."], "structure": {"cell": {"a": 3.93, "b": 6.767, "c": 8.273}, "sites": [["Ag", "4a", 0, 0, 0], ["Cu", "4c", 0, 0.4708, 0.25], ["S", "4c", 0, 0.8072, 0.25]], "relaxed_in": "r²SCAN", "starting_structure": "a measured one from the Crystallography Open Database"}, "values": {"largest_r_pm_per_V": 0.0, "largest_n3r_pm_per_V": 0.0, "largest_n3r_over_the_permittivity_along_the_field_pm_per_V": 0.0}, "ground_state": {"method": "r²SCAN", "program": "dft", "energy_above_hull_meV_per_atom": 17, "magnetic_order": "none"}, "notes_on_the_results": {"notes": ["It is zero, since the crystal has an inversion centre.", "The remaining notes are on the crystal's structure and ground state.", "The crystal's relaxation began in space group Cmc2_1 with 6 atoms in the primitive cell, and ended within 0.03 Å of the higher symmetry of space group Cmcm."]}}